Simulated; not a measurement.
{"formula": "CaPb2IrO6", "space_group": "P2_1/c", "property": "relaxed structure and formation energy", "method": {"name": "r²SCAN", "program": "dft", "known_error": "On oxides and halides in our tests, it missed measured formation enthalpies by 0.07 eV per atom and volumes by 1% on average. Its competing phases and elements may have used any of our builds. Put on one zero, their energies agreed within 0.13 meV per atom in nine of ten, but about one magnetic run in fifty ended in another state."}, "notes": ["A learned potential took the relaxation's first steps, and DFT finished it. No distortion of lower symmetry was looked for, except any that an order of spins or orbitals brings, so the crystal may be unstable against one.", "The values with spin–orbit coupling rest on a further run, with no atom moved and the spins started along c. All the others leave it out. In our tests on four compounds of Pb, formation energies lay 0.12 eV per atom below measured enthalpies on average without the coupling, and 0.03 below with it.", "The hull is built from a list of measured and predicted phases of these elements, in the same method. Most of those were relaxed by a learned potential and then loosely by DFT, which in a few left the potential's cell as it was.", "In our tests the cohesive energies of 22 transition metals missed by 0.4 eV per atom on average, and a compound carries its elements' errors in proportion.", "Without spin–orbit coupling, which lowers free atoms of Tl, Pb, Bi and Po, the cohesive energy is too high.", "A label such as O1 counts that element's sites, in the structure's order.", "The formation energy is relative to fcc Ca, fcc Pb, fcc Ir and O₂ molecules.", "Our list of phases has no other structure of this formula, so none was compared.", "Without a U, r²SCAN can turn an insulating oxide or halide with moments into a metal.", "The magnetic orders were compared without spin–orbit coupling, which is strong on Ir, and can change which is lowest.", "r²SCAN can give a metal moments that are too large, or that the real one lacks, and can choose the wrong order."], "caution": "Some of these results are doubtful; see the notes after them.", "values": {"formation_energy_eV_per_atom": -1.525, "energy_above_hull_meV_per_atom": 34, "cohesive_energy_eV_per_atom": 4.71, "band_gap_eV": 0.0, "states_at_fermi_level_per_eV_per_atom": 0.04, "unenhanced_sommerfeld_coefficient_mJ_per_K2_per_mol_of_atoms": 0.09, "density_g_per_cm3": 8.84, "volume_Å3_per_atom": 13.95, "magnetic_order": "antiferromagnetic", "kind_of_order_is_decided_in_this_method": true, "net_moment_μB_per_formula_unit": 0.0, "formation_energy_with_spin_orbit_eV_per_atom": -1.472, "band_gap_with_spin_orbit_eV": 0.0, "states_at_fermi_level_with_spin_orbit_per_eV_per_atom": 0.07, "dimensions_of_bonding": 3, "is_polar": false, "nearest_neighbours_Å": {"Ir–O": 1.91, "Ca–O": 2.3, "Pb–O": 2.47}, "neighbours": {"Ca": "6 O (2 at 2.30, 2 at 2.31 and 2 at 2.32 Å) [CaO₆ octahedron, angles 83 to 97°]", "Pb": "6 O at 2.47 to 2.80 Å [2 more O at 3.15 to 3.16 Å]", "Ir": "6 O (2 at 1.91 and 4 at 1.95 Å) [IrO₆ octahedron]", "O1": "1 Ir at 1.95 Å, 1 Ca at 2.30 Å and 2 Pb at 2.49 and 2.52 Å", "O2": "1 Ir at 1.95 Å, 1 Ca at 2.32 Å and 2 Pb at 2.47 and 2.50 Å", "O3": "1 Ir at 1.91 Å, 1 Ca at 2.31 Å and 2 Pb at 2.63 and 2.80 Å"}, "shortest_distances_of_other_pairs_Å": {"Pb–Ir": 3.4, "Ca–Pb": 3.5, "Pb–Pb": 3.9}, "lowest_mixture_of_other_formulas": [{"formula": "Ca2PbO4", "space_group": "Pbam", "share_of_atoms": 0.35, "formation_energy_eV_per_atom": -2.364, "structure_is_from": "the Materials Project"}, {"formula": "Pb4Ir4O13", "space_group": "F-43m", "share_of_atoms": 0.35, "formation_energy_eV_per_atom": -1.123, "structure_is_from": "OQMD"}, {"formula": "Pb2Ir2O7", "space_group": "Fd-3m", "share_of_atoms": 0.183, "formation_energy_eV_per_atom": -1.102, "structure_is_from": "the Materials Project"}, {"formula": "Pb3O4", "space_group": "P4_2/mbc", "share_of_atoms": 0.117, "formation_energy_eV_per_atom": -1.166, "structure_is_from": "the Materials Project"}], "energy_above_that_mixture_meV_per_atom": 34}, "structure": {"cell": {"a": 5.917, "b": 5.78, "c": 10.331, "beta": 127.87}, "sites": [["Ca", "2a", 0, 0, 0], ["Pb", "4e", 0.2271, 0.016, 0.7552], ["Ir", "2d", 0.5, 0, 0.5], ["O", "4e", 0.2099, 0.2281, 0.4423], ["O", "4e", 0.221, 0.7574, 0.4374], ["O", "4e", 0.368, 0.0154, 0.2789]], "relaxed_in": "r²SCAN", "before_relaxation": {"source": "a calculated one from the Open Quantum Materials Database", "space_group": "P2_1/c", "cell": {"a": 5.738, "b": 5.84, "c": 9.962, "beta": 125.07}, "sites": [["Ca", "2a", 0, 0, 0], ["Pb", "4e", 0.2363, 0.0429, 0.7489], ["Ir", "2d", 0.5, 0, 0.5], ["O", "4e", 0.1725, 0.1868, 0.446], ["O", "4e", 0.2655, 0.7239, 0.4429], ["O", "4e", 0.3779, 0.0391, 0.2728]]}}, "notes_on_the_results": {"notes": ["The states at the Fermi level are averaged over about 0.1 eV. Its bands overlap so little that this average may be what gives it most of them, so they and the Sommerfeld coefficient are only rough.", "Through its 6 O, Ca shares edges with 4 Pb, and corners with 4 Pb and 6 Ir. Through its 6 O, Pb shares edges with 2 Ca, 2 Pb and 2 Ir, and corners with 2 Ca, 2 Pb (Pb–O–Pb 108°) and 2 Ir. Through its 6 O, Ir shares edges with 4 Pb, and corners with 6 Ca and 4 Pb.", "It has no gap, as the valence and conduction bands overlap, by at least 0.12 eV.", "With spin–orbit coupling it has no gap, as the valence and conduction bands overlap by at least 0.07 eV. Without it there is none, as they overlap by at least 0.12 eV. The two overlaps come from different k-points, so a change in them needn't all be the coupling's."]}, "run_times": {"relaxation_and_ground_state": ["The learned potential PET-MAD, first guess at the structure, which DFT may not use (20 atoms): 12 s on 4 vCPUs (Intel Xeon).", "r²SCAN single point, 5 runs (20 atoms): from 17 s (36 k-points, spin-polarised) to 46 s (100 k-points, light settings) on 4 vCPUs, summing to 2.5 min.", "r²SCAN single point, 18 runs: from 12 s (20 atoms, 96 k-points, spin-polarised, light settings) to 53 s (40 atoms, 50 k-points, spin-polarised, light settings) on 16 vCPUs, summing to 8.1 min.", "r²SCAN relaxation, 6 runs (20 atoms): from 32 s (150 k-points, 7 steps) to 1.8 min (150 k-points, spin-polarised, 10 steps) on 16 vCPUs (Intel Xeon), summing to 6.9 min.", "r²SCAN single point with band energies, 2 runs (20 atoms, 350 k-points, spin-polarised): 57 s (bands at 388 k-points) and 89 s (bands at 14 k-points) on 16 vCPUs.", "r²SCAN single point with density of states (20 atoms, 64 k-points, 512-point k-mesh for the density of states, spin-polarised): 32 s on 16 vCPUs (Intel Xeon).", "r²SCAN+SOC single point with density of states (20 atoms, 64 k-points, 512-point k-mesh for the density of states): 1.9 min on 16 vCPUs (Intel Xeon).", "r²SCAN+SOC single point with band energies (20 atoms, 64 k-points, bands at 18 k-points): 52 s on 16 vCPUs (Intel Xeon).", "Together these used 5.7 vCPU-hours."]}}